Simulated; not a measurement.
{"reaction": "Hf(NMe2)3(OSiMe3) → Hf(NMe2)3 + OSiMe3", "what": "Loss of OSiMe3 from tris(dimethylamido)(trimethylsiloxo)hafnium as a radical, in the gas", "ligands": {"NMe2": "dimethylamido", "OSiMe3": "trimethylsiloxo"}, "about": "Each species is calculated as one uncharged molecule in vacuum, in its lowest form found, whatever its form in a real solid, liquid or vapour. Molecules are chosen to fill series, and some have never been made.", "series": ["Loss of OSiMe3 from M(NMe2)3(OSiMe3) as a radical, in the gas", "Loss of X from Hf(NMe2)3X as a radical, in the gas", "Loss of OSiMe3 from Hf(OSiMe3)Z3 as a radical, in the gas"], "method": {"program": "The DFT code, in Gaussian basis sets, with all electrons and scalar relativity (X2C).", "structures": "Shapes, conformers and spins were searched with the learned potential OrbMol-v2. The lowest few of each spin were then relaxed in PBE0-D3(BJ), which also gave the harmonic vibrations. That used x2c-TZVPPall on C and H, and the energies' basis on other atoms.", "energies": "Single points on those structures, each with a search for lower electronic states, in x2c-TZVPPall (quadruple zeta from K on) with added diffuse functions, and with no counterpoise correction. Open shells are unrestricted, and so is a singlet where that lowers it. Each species has the spin that is lowest in ωB97M-V, which is the main method. ωB97M(2) is a double hybrid. Its second-order term can fail badly for a partly filled d shell, above all in the first row.", "CCSD(T)": "On restricted Hartree–Fock orbitals, in x2c-TZVPPall, plus MP2's change on going to x2c-QZVPPall with added diffuse functions. Hf to Hg instead have cc-pwCVTZ-PP and cc-pwCVQZ-PP, with core potentials. The valence is correlated, with any shells just under it, and the rest is frozen. It isn't extrapolated to a complete basis.", "thermal_terms": "An ideal gas at 1 bar, of rigid rotors with PBE0-D3(BJ)'s unscaled harmonic vibrations. The entropy of modes under about 100 cm⁻¹ is damped by Grimme's formula. Only one conformer counts, so entropies and free energies of floppy molecules are rough. All the methods share these terms, and the spin–orbit shift.", "charges_and_bond_orders": "Intrinsic charges and spin populations come from the DFT code's own form of intrinsic atomic orbitals, and bond orders are Wiberg–Mayer indices in similar orbitals.", "spin_orbit_coupling": "Its shift is that of self-consistent two-component PBE0, in a triple-zeta basis with spin–orbit core potentials on heavy atoms. A light degenerate radical has its first-order lowering instead, and a free F, Cl or Br atom has its hydride's shift plus that lowering (an atom's from the DFT code's built-in PBE atom)."}, "check_against_measurements": "This reaction counts as unchecked, as the check had too few cases like it. On 30 measured transition metals' bond enthalpies (nearly all to F, Cl or methyl, and none of them to Zr or Hf), ωB97M-V is off by a mean of 18 kJ/mol (4.8%), and passes the marks that were set beforehand.", "check_of_the_search": "Of 139 random reactions that were searched again, with 2.5 times the effort and other random starts, 0 of 263 species and 2 of 32 saddles came out over 4 kJ/mol lower. The largest fall in a barrier was 41 kJ/mol (13%). The reaction enthalpies moved by a mean of 0.1 kJ/mol (0.04%). That leaves out 1 whose repeat hadn't ended.", "products_less_reactants": {"enthalpy_at_298_K_kJ_per_mol": {"ωB97M-V": 590.5, "PBE0-D3(BJ)": 566.6, "r²SCAN-D4": 561.5, "ωB97M(2)": 593.6, "CCSD(T)": 600.0}, "agreement": "The 5 values agree on its sign. They span 38 kJ/mol, or 7% of ωB97M-V's.", "its_parts_kJ_per_mol": {"ωB97M-V electronic energy": 597.8, "spin–orbit shift": -0.7, "PBE0-D3(BJ) zero-point energy": -6.0, "heating to 298 K": -0.7}, "PBE0-D3(BJ)_entropy_at_298_K_J_per_mol_K": 178, "ωB97M-V_Gibbs_energy_at_1_bar_kJ_per_mol": {"298 K": 537, "500 K": 498, "700 K": 458}, "D3(BJ)_dispersion's_part_of_PBE0's_value_kJ_per_mol": 19.3}, "the_broken_bond_in_PBE0-D3(BJ)": {"ligand": "OSiMe3", "distances_Å": {"Hf–O": 1.95}, "bond_order": 0.9, "relaxed_force_constant_N_per_m": 343, "ligand's_intrinsic_charge_e": -0.43, "ligand's_Bader_charge_e": -0.7, "electronic_energy_to_part_the_unrelaxed_fragments_kJ_per_mol": 596, "their_relaxation_afterwards_kJ_per_mol": {"the rest": -16, "the ligand": -6}}, "ceilings_on_the_rate": {"method": "A rough ceiling, as no path was searched: the equilibrium constant, times the rate at which the two products would rejoin if every collision of hard spheres 5 Å across did so, and at most kT/h. A barrier to rejoining, a change of spin or the need to line up makes the real rate lower, perhaps by powers of ten. It's the forward rate alone, in the high-pressure limit, so a small molecule at a reactor's pressure can be far slower, and a surface far faster. The rates aren't checked against measurements, and an error of 10 kJ/mol changes one 8-fold at 300 °C. The methods share their entropies, whose error can be tenfold too, and isn't in the spread.", "200 °C": {"log10_of_the_rate_per_s": {"ωB97M-V": -45.9, "PBE0-D3(BJ)": -43.2, "r²SCAN-D4": -42.7, "ωB97M(2)": -46.2, "CCSD(T)": -46.9}, "spread_across_methods_in_powers_of_ten": 4.2, "in_ωB97M-V": {"set_by": "the products' parting", "ΔH_kJ_per_mol": 588, "log10_of_the_prefactor_of_exp(−ΔH/RT)_per_s": 19.1}}, "300 °C": {"log10_of_the_rate_per_s": {"ωB97M-V": -34.4, "PBE0-D3(BJ)": -32.3, "r²SCAN-D4": -31.8, "ωB97M(2)": -34.7, "CCSD(T)": -35.3}, "spread_across_methods_in_powers_of_ten": 3.5, "in_ωB97M-V": {"set_by": "the products' parting", "ΔH_kJ_per_mol": 587, "log10_of_the_prefactor_of_exp(−ΔH/RT)_per_s": 19.1}}, "400 °C": {"log10_of_the_rate_per_s": {"ωB97M-V": -26.4, "PBE0-D3(BJ)": -24.5, "r²SCAN-D4": -24.2, "ωB97M(2)": -26.6, "CCSD(T)": -27.1}, "spread_across_methods_in_powers_of_ten": 3.0, "in_ωB97M-V": {"set_by": "the products' parting", "ΔH_kJ_per_mol": 586, "log10_of_the_prefactor_of_exp(−ΔH/RT)_per_s": 19.1}}}, "species": [{"species": "Hf(NMe2)3(OSiMe3)", "name": "tris(dimethylamido)(trimethylsiloxo)hafnium", "formula": "C9H27HfN3OSi", "spin": "singlet", "starts_relaxed": {"by the learned potential": 40, "by DFT, until clearly higher": 2}, "in_PBE0-D3(BJ)": {"bonds_to_the_centre": [{"ligand": "NMe2", "count": 3, "distances_Å": {"Hf–N": 2.028}, "bond_order": 0.97, "relaxed_force_constant_N_per_m": 308, "ligand's_intrinsic_charge_e": -0.33}, {"ligand": "OSiMe3", "count": 1, "distances_Å": {"Hf–O": 1.95}, "bond_order": 0.9, "relaxed_force_constant_N_per_m": 343, "ligand's_intrinsic_charge_e": -0.43}], "angles_degrees": {"N–Hf–N": [108], "N–Hf–O": [111]}, "centre's_charge_e": {"intrinsic": 1.43, "Bader": 2.5}, "dipole_moment_D": 0.31, "highest_filled_level_eV": -5.94, "orbital_gap_eV": 5.58, "zero_point_energy_kJ_per_mol": 940.9, "entropy_at_298_K_J_per_mol_K": 723, "strongest_harmonic_infrared_bands_[cm⁻¹,km/mol]": [[857, 245], [986, 934], [1032, 382], [2966, 662], [3000, 282]], "atoms_Å": "Hf 0.000 0.000 0.000; C 0.071 2.411 1.747; N -0.175 1.983 0.391; C -0.444 3.086 -0.492; H 0.290 1.557 2.398; H 0.928 3.096 1.815; H -0.799 2.929 2.177; H -1.339 3.645 -0.183; H -0.608 2.730 -1.511; H 0.390 3.804 -0.515; C -2.870 -0.384 1.256; N -1.649 -0.931 0.727; C -1.610 -2.372 0.814; H -2.860 0.706 1.192; H -3.019 -0.659 2.311; H -3.750 -0.745 0.703; H -2.419 -2.838 0.234; H -0.665 -2.765 0.423; H -1.702 -2.726 1.851; C -0.985 -0.778 -2.898; N 0.014 -0.238 -2.014; C 1.231 0.114 -2.708; H -0.626 -1.679 -3.418; H -1.275 -0.054 -3.673; H -1.883 -1.047 -2.340; H 1.981 0.509 -2.013; H 1.683 -0.751 -3.213; H 1.058 0.888 -3.470; C 3.380 -0.450 3.033; Si 3.021 -1.310 1.412; C 4.401 -0.982 0.194; C 2.838 -3.151 1.690; O 1.623 -0.726 0.800; H 3.466 0.629 2.888; H 4.314 -0.805 3.475; H 2.579 -0.630 3.754; H 4.192 -1.459 -0.767; H 5.357 -1.366 0.559; H 4.517 0.091 0.018; H 2.624 -3.666 0.751; H 3.750 -3.584 2.109; H 2.019 -3.359 2.382"}}, {"species": "Hf(NMe2)3", "name": "tris(dimethylamido)hafnium", "formula": "C6H18HfN3", "spin": "doublet", "⟨S²⟩_in_ωB97M-V": 0.752, "starts_relaxed": {"by the learned potential": 32, "by DFT, until clearly higher": 1}, "in_PBE0-D3(BJ)": {"bonds_to_the_centre": [{"ligand": "NMe2", "count": 3, "distances_Å": {"Hf–N": 2.024}, "bond_order": 1.01, "relaxed_force_constant_N_per_m": 302, "ligand's_intrinsic_charge_e": -0.33}], "angles_degrees": {"N–Hf–N": [120]}, "centre's_charge_e": {"intrinsic": 0.98, "Bader": 1.86}, "centre's_intrinsic_spin_population": 1.04, "dipole_moment_D": 0.32, "highest_filled_level_eV": -4.0, "orbital_gap_eV": 3.04, "zero_point_energy_kJ_per_mol": 639.5, "entropy_at_298_K_J_per_mol_K": 534, "strongest_harmonic_infrared_bands_[cm⁻¹,km/mol]": [[984, 354], [1293, 151], [2971, 678], [3010, 225], [3069, 131]], "atoms_Å": "Hf 0.000 0.000 0.000; C 2.575 1.302 -0.858; N 1.780 0.101 -0.957; C 2.414 -0.897 -1.779; H 2.723 1.781 -1.837; H 3.569 1.097 -0.437; H 2.100 2.036 -0.198; H 3.382 -1.215 -1.366; H 2.600 -0.523 -2.796; H 1.783 -1.784 -1.875; C -2.120 1.656 1.350; N -0.992 1.705 0.450; C -0.739 3.041 -0.024; H -1.969 2.306 2.224; H -3.052 1.972 0.860; H -2.275 0.643 1.735; H 0.094 3.054 -0.732; H -1.612 3.456 -0.546; H -0.493 3.728 0.798; C -0.179 -3.003 0.102; N -0.945 -1.782 0.170; C -2.350 -2.036 0.350; H 0.892 -2.793 0.006; H -0.301 -3.609 1.011; H -0.474 -3.627 -0.754; H -2.553 -2.567 1.292; H -2.920 -1.104 0.363; H -2.756 -2.652 -0.465"}}, {"species": "OSiMe3", "name": "trimethylsiloxyl radical", "formula": "C3H9OSi", "smiles": "C[Si](C)(C)[O]", "spin": "doublet", "⟨S²⟩_in_ωB97M-V": 0.754}], "run_times": ["search over shapes, conformers and spins, with the learned potential OrbMol-v2, 3 runs (14 to 42 atoms): 21 to 585 s each on 4 vCPUs (AMD EPYC).", "PBE0-D3(BJ) relaxations and vibrations, in the DFT code, 2 runs (28 to 42 atoms): 367 to 1,269 s each on 16 vCPUs (AMD EPYC).", "single points in four functionals, with PBE0's charges and bond orders, in the DFT code, 2 runs (28 to 42 atoms): 234 to 351 s each on 16 vCPUs (AMD EPYC).", "PBE0-D3(BJ) relaxations and vibrations, in the DFT code (14 atoms): 65 s on 4 vCPUs (AMD EPYC).", "single points in four functionals, with PBE0's charges and bond orders, in the DFT code (14 atoms): 90 s on 4 vCPUs (AMD EPYC).", "PBE0 single points without and with spin–orbit coupling, in the DFT code (42 atoms): 60 s on 16 vCPUs (AMD EPYC).", "CCSD(T) in a triple-zeta basis, and MP2 in a quadruple-zeta one, in the DFT code (42 atoms): 194 s on one H200.", "PBE0 single points without and with spin–orbit coupling, in the DFT code (28 atoms): 122 s on 8 vCPUs (AMD EPYC).", "CCSD(T) in a triple-zeta basis, and MP2 in a quadruple-zeta one, in the DFT code (28 atoms): 174 s on one H100.", "PBE0 single points without and with spin–orbit coupling, in the DFT code (14 atoms): 49 s on 4 vCPUs (AMD EPYC).", "CCSD(T) in a triple-zeta basis, and MP2 in a quadruple-zeta one, in the DFT code (14 atoms): 172 s on 16 vCPUs (AMD EPYC).", "PBE0-D3(BJ) single points of the two unrelaxed fragments, in the DFT code (28 atoms): 30 s on 16 vCPUs (AMD EPYC)."]}